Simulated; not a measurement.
{"formula": "CaMgCu17", "space_group": "R3m", "property": "relaxed structure and formation energy", "method": {"name": "r²SCAN", "program": "dft", "known_error": "On alloys and other crystals with few anions or none in our tests, it missed measured formation enthalpies by 0.05 eV per atom and volumes by 1.5% on average. Its competing phases and elements may have used any of our builds. Put on one zero, their energies agreed within 0.13 meV per atom in nine of ten, but about one magnetic run in fifty ended in another state."}, "notes": ["A learned potential took the relaxation's first steps, and DFT finished it. No distortion of lower symmetry was looked for, except any that an order of spins or orbitals brings, so the crystal may be unstable against one.", "The hull is built from a list of measured and predicted phases of these elements, in the same method. Most of those were relaxed by a learned potential and then loosely by DFT, which in a few left the potential's cell as it was.", "In our tests the cohesive energies of 22 transition metals missed by 0.4 eV per atom on average, and a compound carries its elements' errors in proportion.", "The states at the Fermi level are averaged over about 0.1 eV.", "A label such as Cu1 counts that element's sites, in the structure's order.", "The formation energy is relative to fcc Ca, hcp Mg and fcc Cu.", "Our list of phases has no other structure of this formula, so none was compared."], "structure": {"cell": {"a": 8.393, "c": 12.291}, "sites": [["Ca", "3a", 0, 0, 0.0007], ["Mg", "3a", 0, 0, 0.3167], ["Cu", "3a", 0, 0, 0.5567], ["Cu", "3a", 0, 0, 0.7524], ["Cu", "9b", 0.1678, 0.8322, 0.4925], ["Cu", "9b", 0.1686, 0.8314, 0.8375], ["Cu", "9b", 0.1701, 0.8299, 0.1451], ["Cu", "18c", 0.0368, 0.3669, 0.3249]], "relaxed_in": "r²SCAN", "before_relaxation": {"source": "a calculated one from the Alexandria database", "space_group": "R3m", "cell": {"a": 8.486, "c": 12.497}, "sites": [["Ca", "3a", 0, 0, 0], ["Mg", "3a", 0, 0, 0.3177], ["Cu", "3a", 0, 0, 0.5571], ["Cu", "3a", 0, 0, 0.7523], ["Cu", "9b", 0.1678, 0.8322, 0.4926], ["Cu", "9b", 0.169, 0.831, 0.8373], ["Cu", "9b", 0.1699, 0.8301, 0.1451], ["Cu", "18c", 0.0355, 0.3654, 0.3248]]}}, "values": {"formation_energy_eV_per_atom": -0.016, "energy_above_hull_meV_per_atom": 41, "cohesive_energy_eV_per_atom": 3.7, "band_gap_eV": 0.0, "states_at_fermi_level_per_eV_per_atom": 0.31, "unenhanced_sommerfeld_coefficient_mJ_per_K2_per_mol_of_atoms": 0.74, "density_g_per_cm3": 7.6, "volume_Å3_per_atom": 13.16, "magnetic_order": "none", "dimensions_of_bonding": 3, "is_polar": true, "nearest_neighbours_Å": {"Cu–Cu": 2.41, "Mg–Cu": 2.94, "Ca–Cu": 2.98}, "neighbours": {"Ca": "19 Cu at 2.98 to 3.23 Å", "Mg": "19 Cu at 2.94 to 3.26 Å", "Cu1": "13 Cu (1 at 2.41, 6 at 2.56 and 6 at 2.80 Å) and 1 Mg at 2.95 Å", "Cu2": "13 Cu at 2.41 to 2.76 Å and 1 Ca at 3.05 Å", "Cu3": "10 Cu at 2.41 to 2.57 Å, 1 Ca at 3.23 Å and 1 Mg at 3.26 Å [icosahedron]", "Cu4": "9 Cu at 2.43 to 2.66 Å, 1 Mg at 2.99 Å and 2 Ca at 3.17 and 3.18 Å [distorted icosahedron]", "Cu5": "9 Cu at 2.41 to 2.56 Å, 1 Ca at 3.04 Å and 2 Mg at 3.10 and 3.25 Å [distorted icosahedron]", "Cu6": "10 Cu at 2.41 to 2.80 Å, 1 Mg at 2.94 Å and 1 Ca at 2.98 Å"}, "shortest_distances_of_other_pairs_Å": {"Ca–Mg": 3.88}, "lowest_mixture_of_other_formulas": [{"formula": "Cu", "share_of_atoms": 0.526}, {"formula": "CaMg2Cu9", "space_group": "P6_3/mmc", "share_of_atoms": 0.316, "formation_energy_eV_per_atom": -0.123, "structure_is_from": "OQMD"}, {"formula": "CaCu5", "space_group": "P6/mmm", "share_of_atoms": 0.158, "formation_energy_eV_per_atom": -0.115, "structure_is_from": "the Materials Project"}], "energy_above_that_mixture_meV_per_atom": 41}, "notes_on_the_results": {"notes": ["No lower state came from starting with parallel spins."]}, "run_times": {"relaxation_and_ground_state": ["The learned potential PET-MAD, first guess at the structure, which DFT may not use (19 atoms): 29 s on 4 vCPUs (AMD EPYC).", "r²SCAN single point, 2 runs (19 atoms): 33 s (50 k-points, spin-polarised) and 35 s (175 k-points, light settings) on 4 vCPUs (Intel Xeon).", "r²SCAN single point, 3 runs (19 atoms): from 24 s (400 k-points) to 29 s (175 k-points, spin-polarised, light settings) on 16 vCPUs (Intel Xeon), summing to 78 s.", "r²SCAN relaxation (19 atoms, 175 k-points, 4 steps): 51 s on 16 vCPUs (Intel Xeon).", "r²SCAN single point with band energies (19 atoms, 6×6×6 k-mesh, bands at 110 k-points): 39 s on 16 vCPUs (Intel Xeon).", "Together these used 51 vCPU-minutes."]}}